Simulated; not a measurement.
{"formula": "ZnGaCrO4", "space_group": "Imma", "property": "a calculation that gave no result", "of": {"calculation": "magnetocrystalline anisotropy", "settings": {"functional": "r2SCAN", "self-consistent": false}}, "method": {"name": "magnetocrystalline anisotropy, for the crystal as relaxed in r²SCAN+U (U = 1 eV on Cr)", "program": "dft"}, "notes": ["The remaining notes are on the crystal's structure and ground state.", "In our tests on oxides, the gap in r²SCAN with a U missed measured ones by 0.5 eV on average, and was about as often too wide as too narrow.", "r²SCAN+U can choose the wrong magnetic order, or give one to a crystal that really has none."], "structure": {"cell": {"a": 5.895, "b": 5.868, "c": 8.363}, "sites": [["Zn", "4e", 0, 0.25, 0.6248], ["Ga", "4c", 0.25, 0.25, 0.25], ["Cr", "4a", 0, 0, 0], ["O", "8h", 0, 0.023, 0.2383], ["O", "8i", 0.2288, 0.25, 0.0129]], "relaxed_in": "r²SCAN+U (U = 1 eV on Cr)", "starting_structure": "a calculated one from the Alexandria database"}, "ground_state": {"method": "r²SCAN+U", "program": "dft", "energy_above_hull_meV_per_atom": 4, "magnetic_order": "antiferromagnetic"}, "notes_on_the_results": {"notes": ["The anisotropy is not settled, since the spins' response to spin–orbit coupling comes out unstable. An unstable response may be the method's fault, or the calculated collinear order may be no minimum."]}, "run_times": {"this_calculation": ["r²SCAN single point with force-theorem magnetic anisotropy, stopped by an error, 3 runs (28 atoms, 32 k-points, spin-polarised): 36 to 69 s each on 16 vCPUs (AMD EPYC), summing to 2.5 min."]}}